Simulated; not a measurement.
{"formula": "Cs2Th(AsO4)2", "space_group": "I4_1/amd", "property": "band gap under pressure", "method": {"name": "r²SCAN, from cells of slightly less and more volume with the shape and atoms relaxed, at 0 K", "program": "dft", "known_error": "In our tests of r²SCAN on nine mostly stiff crystals without moments, the gap's dE/d ln V was on average 1.0 eV from the measured one and its dE/dP 7 meV per GPa, though a soft crystal's error per GPa can be many times that."}, "notes": ["The slopes leave out spin–orbit coupling, which can change them.", "The remaining notes are on the crystal's structure and ground state.", "The gap in r²SCAN is typically 20 to 30% too narrow, by our tests."], "caution": "Some of these results are doubtful; see the notes after them.", "values": {"gap_slope_with_pressure_meV_per_GPa": 35.6, "gap_slope_with_log_volume_eV": -2.47, "least_direct_gap_slope_with_log_volume_eV": null, "hydrostatic_bulk_modulus_GPa": 69.6}, "structure": {"origin_choice": 2, "cell": {"a": 7.367, "c": 18.557}, "sites": [["Cs", "8c", 0, 0, 0], ["Th", "4b", 0, 0.25, 0.375], ["As", "8e", 0, 0.25, 0.1995], ["O", "16h", 0, 0.0663, 0.605], ["O", "16h", 0, 0.0729, 0.2573]], "relaxed_in": "r²SCAN", "starting_structure": "a measured one from the Crystallography Open Database"}, "ground_state": {"method": "r²SCAN", "program": "dft", "energy_above_hull_meV_per_atom": 0, "band_gap_eV": 4.36, "band_gap_with_spin_orbit_eV": 4.35, "magnetic_order": "none"}, "notes_on_the_results": {"notes": ["With 2% less and more volume (steps of 0.02 in ln V), and the shape and atoms relaxed, the pressure changes by +1.45 and −1.33 GPa, which is a bulk modulus of 69.6 GPa. Each 1% of volume changes a by 0.29% and c by 0.43%.", "The r²SCAN gap changes by +47 meV when squeezed and by −52 meV when stretched, so dE/d ln V is −2.47 eV and dE/dP is 35.6 meV per GPa.", "The least direct gap changes by +48 meV when squeezed and by −66 meV when stretched. Those make no single slope. The squeezed side alone gives a dE/d ln V of −2.38 eV and the stretched side −3.28, and neither counts as a result."]}, "run_times": {"this_property": ["r²SCAN relaxation in a fixed cell, 5 runs (26 atoms, 75 k-points): from 7 s (2 steps) to 23 s (5 steps) on 16 vCPUs (AMD EPYC), summing to 79 s.", "r²SCAN single point with band energies, 3 runs (26 atoms): from 8 s (3×3×3 k-mesh, bands at 18 k-points) to 10 s (32 k-points, bands at 18 k-points) on 16 vCPUs (AMD EPYC), summing to 26 s.", "Together these used 28 vCPU-minutes."]}}